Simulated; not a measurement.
{"formula": "Ni5Cu2Zn5", "space_group": "C2/m", "property": "orbital make-up of the electronic states", "method": {"name": "r²SCAN, with Löwdin's projections of the states", "program": "our DFT code", "known_error": "In our tests on 61 crystals, our DFT code and VASP agreed within 0.05 eV on a centre and 1 point on a share nine times in ten, but another choice of orbitals often changes a share by 10 to 60% of itself, and typically moves a centre by 0.1 eV, or by 0.3 for an early metal's d and 0.7 for a metal's p."}, "notes": ["Our DFT code projects the states on free atoms' orbitals, made orthogonal by Löwdin's method, and our own script averages over energy, so counts and shares are approximate.", "A shell's centre is the mean energy of the middle 80% of its filled states, over all its element's atoms, and its marks are the means around their 10% and 90% points. Its count includes its share of the bonds, so a formally empty shell has one too.", "In our tests against measurement (in arXiv:1505.05245 and arXiv:2007.11150), r²SCAN put the d states of Zn and Cd 1.6 to 3.2 eV too high.", "Energies are from the Fermi level, and states are counted down to −12 eV, or −17 for Zn 3d. A shell may have gaps between its marks, so its centre is a mean and needn't be a level. Weight in a distant band can pull a mark far out, and the centre too.", "Densities of states are of both spins, and are converged to about 5%, except beside narrow peaks and in dips. Those at the Fermi level are averaged over about 0.1 eV, so beside a steep edge they take in its tail.", "The rest of the states lies in shells that aren't named, such as most elements' outer s, or in no orbital, as between the atoms. Most metals' empty p shells aren't projected on, so their neighbours' counts and shares take in part of that weight."], "structure": {"cell": {"a": 11.038, "b": 3.505, "c": 8.102, "beta": 117.34}, "sites": [["Ni", "2a", 0, 0, 0], ["Ni", "4i", 0.0827, 0, 0.7499], ["Ni", "4i", 0.166, 0, 0.5005], ["Cu", "4i", 0.3326, 0, 0.0011], ["Zn", "2d", 0, 0.5, 0.5], ["Zn", "4i", 0.2515, 0, 0.2509], ["Zn", "4i", 0.4202, 0, 0.752]], "relaxed_in": "r²SCAN", "starting_structure": "a calculated one from the Alexandria database"}, "values": {"filled_shells": {"Ni 3d": {"electrons_per_atom": 9.1, "centre_eV": -1.61, "lower_mark_eV": -3.3, "upper_mark_eV": -0.6}, "Cu 3d": {"electrons_per_atom": 9.8, "centre_eV": -3.27, "lower_mark_eV": -4.4, "upper_mark_eV": -1.8}, "Zn 3d": {"electrons_per_atom": 10.0, "centre_eV": -7.56, "lower_mark_eV": -8.1, "upper_mark_eV": -6.9}}, "states_at_the_fermi_level_per_eV_per_atom": 0.42, "mean_states_per_eV_per_atom_in_ranges_from_the_fermi_level": {"−1.5 to 0 eV": 1.44, "−0.3 to 0 eV": 0.44, "0 to 0.3 eV": 0.42, "0 to 1.5 eV": 0.34}, "shares_at_the_fermi_level_percent": {"Ni 3d": 58, "Cu 3d": 4, "Zn 3d": 1, "the rest": 37}, "states_at_the_fermi_level_per_eV_per_atom_of_its_element": {"Ni 3d": 0.58, "Cu 3d": 0.093, "Zn 3d": 0.01}}, "ground_state": {"method": "r²SCAN", "program": "our DFT code", "energy_above_hull_meV_per_atom": 61, "magnetic_order": "none"}, "notes_on_the_results": {"notes": ["Within 1.5 eV of the Fermi level the density of states, per eV and atom and averaged over about 0.1 eV, is highest (2.26) at −0.85 eV. It stays above half of that from −2.58 to −0.53 eV, which reaches beyond those 1.5 eV. Within 1.5 eV of the Fermi level it is lowest (0.27) at the upper end of that range."]}, "run_times": {"this_property": ["Our DFT code, r²SCAN single point with density of states (12 atoms, 11×11×11 k-mesh, 21×21×21 k-mesh for the density of states): 6.6 min on 16 vCPUs (Intel Xeon)."]}}